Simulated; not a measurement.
{"formula": "Zr2Co2Si", "space_group": "Cmmm", "property": "plasma frequency and Fermi velocity", "method": {"name": "r²SCAN", "program": "The DFT code and BoltzTraP2 26.3.1", "known_error": "In our tests on 28 metals, its plasma frequencies missed the measured ones by 13% in the median and were mostly too high, most of all in the magnets Fe and FeSn, at 1.7 and 2.6 times the measured."}, "notes": ["BoltzTraP2 interpolated the bands from 1552 irreducible k-points. The sums over the Fermi surface are at 300 K, without spin–orbit coupling. The plasma frequency is Drude's, unscreened. All electrons are taken to have one mean free path λ, which isn't calculated. Correlations that make electrons heavier are left out.", "These are the figures of the magnetic order that is given, and can change much with that order.", "The remaining notes are on the crystal's structure and ground state.", "r²SCAN puts the magnetic metals Cr, Fe and Co too low in energy beside many of their compounds, so one that has been made can seem unstable, most of all where that element is among its competing phases.", "r²SCAN can give a metal moments that are too large, or that the real one lacks, and can choose the wrong order."], "caution": "The crystal's structure or ground state is in some doubt; see the notes after the results.", "structure": {"cell": {"a": 4.01, "b": 12.432, "c": 3.21}, "sites": [["Zr", "4i", 0, 0.1367, 0], ["Co", "4j", 0, 0.3169, 0.5], ["Si", "2c", 0.5, 0, 0.5]], "relaxed_in": "r²SCAN", "starting_structure": "a guess, made by putting other elements into a structure that a learned potential had relaxed, and scaling its cell"}, "values": {"plasma_frequency_eV": 2.83, "rms_fermi_velocity_1e5_m_per_s": 2.46, "resistivity_times_mean_free_path_1e-16_ohm_m2": 17.7, "lowest_plasma_frequency_eV": 2.07, "highest_plasma_frequency_eV": 3.32, "resistivity_times_mean_free_path_along_best_axis_1e-16_ohm_m2": 13.2, "resistivity_times_mean_free_path_along_worst_axis_1e-16_ohm_m2": 24.8}, "ground_state": {"method": "r²SCAN", "program": "dft", "energy_above_hull_meV_per_atom": 231, "magnetic_order": "antiferromagnetic"}, "notes_on_the_results": {"notes": ["The plasma frequency is 3.32 eV along c, 2.96 along a and 2.07 along b, with a root mean square of 2.83. On their own k-mesh, these sums have 0.81 states per eV and atom at the Fermi level.", "The resistivity times λ is 13.2 × 10⁻¹⁶ Ω m² along c, 18.9 along a and 24.8 along b, with a harmonic mean of 17.7.", "The remaining notes are on the crystal's structure and ground state.", "Another structure of this formula, one from Alexandria in space group C2/c, lies 126 meV per atom below the crystal."]}, "run_times": {"this_property": ["r²SCAN single point with band energies, 9 runs (10 atoms, 540 k-points, spin-polarised): from 17 s (bands at 96 k-points) to 39 s (bands at 320 k-points) on 16 vCPUs (AMD EPYC), summing to 4.2 min.", "BoltzTraP2, band interpolation and Boltzmann transport, 4 runs (10 atoms, 14 bands): from 6 s (96 irreducible k-points) to 19 s (1,552 irreducible k-points) on 4 vCPUs (AMD EPYC), summing to 40 s.", "Together these used 69 vCPU-minutes."]}}